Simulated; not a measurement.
{"formula": "SrAg2ScF8", "space_group": "P-1", "property": "magnetic ground state among collinear orders", "method": {"name": "r²SCAN", "program": "dft", "known_error": "On insulators without a U in our tests, it told rightly whether a magnet has a net moment or is an antiferromagnet in 124 of 135, missed measured ordered moments by 0.4 μB on average, and gave an order to 9 of 22 that really have none. Its competing phases and elements may have used any of our builds. Put on one zero, their energies agreed within 0.13 meV per atom in nine of ten, but about one magnetic run in fifty ended in another state."}, "notes": ["The moments are spins alone, and a site's is that within a sphere whose radius is about 0.4 of its atom's shortest bond.", "A label such as F3 counts that element's sites, in the structure's order."], "caution": "Some of these results are doubtful; see the notes after them.", "values": {"magnetic_order": "antiferromagnetic", "kind_of_order_is_decided_in_this_method": false, "net_moment_μB_per_formula_unit": 0.0, "site_moments_μB": {"Ag": [0.33, -0.33], "F3": [0.05, -0.05], "F4": [0.1, -0.1]}, "list_of_orders": [{"order": "the ground state's order (spins opposed in none of the Ag–Ag pairs at 3.58 Å, none at 4.28 Å, all at 5.44 Å and none at 5.51 Å)", "energy_meV_per_magnetic_atom": -0.4}, {"order": "spins opposed in all of the Ag–Ag pairs at 3.58 Å, all at 4.28 Å, all at 5.44 Å and none at 5.51 Å", "energy_meV_per_magnetic_atom": -0.3}, {"order": "spins opposed in none of the Ag–Ag pairs at 3.58 Å, all at 4.28 Å, all at 5.44 Å and all at 5.51 Å", "energy_meV_per_magnetic_atom": -0.3}, {"order": "spins opposed in all of the Ag–Ag pairs at 3.58 Å, none at 4.28 Å, all at 5.44 Å and all at 5.51 Å", "energy_meV_per_magnetic_atom": -0.3}, {"order": "parallel spins", "energy_meV_per_magnetic_atom": 0}]}, "structure": {"cell": {"a": 4.282, "b": 5.443, "c": 7.325, "alpha": 91.36, "beta": 89.89, "gamma": 95.05}, "sites": [["Ag", "2i", 0.4892, 0.4977, 0.744], ["Sr", "1a", 0, 0, 0], ["Sc", "1b", 0, 0, 0.5], ["F", "2i", 0.0722, 0.7738, 0.2818], ["F", "2i", 0.0707, 0.7727, 0.7096], ["F", "2i", 0.4171, 0.2258, 0.5052], ["F", "2i", 0.4967, 0.2609, 0.0057]], "relaxed_in": "r²SCAN", "starting_structure": "a calculated one from the Alexandria database"}, "ground_state": {"method": "r²SCAN", "program": "dft", "energy_above_hull_meV_per_atom": 63}, "notes_on_the_results": {"notes": ["By their coarse meshes of k-points, the list's energies can be several meV off.", "The lowest orders that were compared lie within 1 meV per magnetic atom of each other, so in this method the crystal would order only below about 10 K, if at all, unless other pairs of spins couple more strongly.", "The magnetic order is undecided, since the lowest states are too close to rank with confidence. One of them has a net moment of 1.0 μB per formula unit, and the values are for another. Spins are parallel out to 4.28 Å, and opposed in all of the Ag–Ag pairs at 5.44 Å and in none at 5.51 Å. The spins form alternating (010) layers, 5.4 Å apart.", "This is the lowest state found from 25 collinear starts. The list's distances and energies, per Ag, are from rougher runs with fewer k-points, on the structure relaxed from parallel spins. With the full k-points, and relaxed only where that promised a gain, this state lies 0.4 meV per Ag below parallel spins. Relaxing this order promised next to no gain, so its structure is the one to which the parallel start relaxed. The gap depends on the order: in r²SCAN and on the same k-points, another state, with a net moment of 1.0 μB per formula unit, has a gap that is 0.11 eV narrower. The list leaves out further states, from −0.2 up.", "Without a U, the gap in r²SCAN of a compound with moments on an open d shell can be several times too narrow."]}}